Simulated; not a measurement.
{"formula": "Ga2S3", "space_group": "Cc", "property": "point defect", "of": {"defect": "Cr on Ga's site", "site": ["Ga", "4a", 0.159, 0.4024, 0.4902]}, "method": {"name": "r²SCAN supercell at one k-point, searched from several starting structures in PBEsol, corrected for its size, and set against HSE06's band edges", "program": "VASP 6.6.1, with our DFT code for the band edges and the permittivity, and pydefect 0.10.1 for the correction", "known_error": "Twenty-nine levels of Ti to Cu, nearly all in tetrahedral semiconductors, were 0.2 eV from measured ones on average, but both in gaps of over 3.5 eV were 0.8 too high; formation energies were 0.5 eV off for Schottky and Frenkel pairs, nearly all in halides, and a like calculation of neutral oxygen vacancies was 0.8 eV off."}, "notes": ["The remaining notes are on the crystal's structure and ground state.", "The gap in r²SCAN is typically 20 to 30% too narrow, by our tests."], "caution": "Some of these results are doubtful; see the notes after them.", "structure": {"cell": {"a": 11.254, "b": 6.459, "c": 7.059, "beta": 121.07}, "sites": [["Ga", "4a", 0, 0.0663, 0], ["Ga", "4a", 0.159, 0.4024, 0.4902], ["S", "4a", 0.0304, 0.4128, 0.1076], ["S", "4a", 0.202, 0.0894, 0.6343], ["S", "4a", 0.3631, 0.4129, 0.117]], "relaxed_in": "r²SCAN", "starting_structure": "a measured one from the Crystallography Open Database"}, "values": {"host_band_gap_eV": 2.94, "stable_charges": [1, 0, -1, -2], "transition_levels": [{"charges": "+1/0", "above_valence_band_eV": 0.63, "below_conduction_band_eV": 2.31}, {"charges": "0/-1", "above_valence_band_eV": 1.65, "below_conduction_band_eV": 1.3}, {"charges": "-1/-2", "above_valence_band_eV": 2.82, "below_conduction_band_eV": 0.13}], "formation_energy_with_fermi_level_at_valence_band_top_eV": {"+1": 0.92, "0": 1.55, "-1": 3.2, "-2": 6.01, "-3": 9.6}, "formation_energy_with_fermi_level_in_mid_gap_eV": 1.55, "growth_for_these_energies": {"favours_the_defect": "most", "chemical_potentials_from_elements_at_0_K_eV": {"Cr": -1.28, "Ga": -0.6}, "in_equilibrium_with": ["solid GaCrS₃ (structure by analogy)"]}, "unpaired_electrons": {"+1": 2, "0": 3, "-1": 4, "-2": 5}, "capture_of_a_carrier": {"charge_before": -1, "captures": "hole", "zero_phonon_line_eV": 1.64, "relaxation_energy_eV": 0.36, "mean_phonon_energy_meV": 39, "huang_rhys_factor": 9.4, "classical_barrier_to_nonradiative_capture_eV": 1.14, "emission_peak_if_radiative_eV": 1.28, "emission_width_at_300_K_eV": 0.35}}, "ground_state": {"method": "r²SCAN", "program": "our DFT code", "energy_above_hull_meV_per_atom": 0, "magnetic_order": "none"}, "notes_on_the_results": {"notes": ["Charges from +3 to −3 were calculated, in a supercell of 50 atoms whose images lie 9.7 Å apart. There, at one mean-value k-point, away from Γ, VASP relaxed 40 defect structures with PBEsol, and then, with r²SCAN, the best at each charge that the defect held. A relaxation stops, often at its first step in the second functional, once it is predicted to gain under 4 meV more in the first or 8 meV in the second, and that gain is counted. One that runs out of steps may have up to 50 meV left. The size correction (after Kumagai and Oba) uses a static permittivity of 7.8 to 11.7 by axis. Of two sites it is on the one that is lowest at a charge of +3, by 0.15 eV in PBEsol. Its other charges were started only there, and on another site its levels may differ.", "Aligned by the mean electrostatic potential, HSE06's valence-band top lies 0.42 eV below r²SCAN's, and its conduction-band bottom 0.20 eV above r²SCAN's, whose gap is 2.33 eV with the supercell's settings. Unless it is said below, a deep level stays put while those edges move, so its depth changes by that edge's shift.", "At a charge of +1, with two unpaired electrons and 84% of the atoms' spin on one Cr, it has 4 S at 2.11 to 2.25 Å, where Ga had 4 S at 2.20 to 2.33 Å. At a charge of 0, with three unpaired electrons and 89% of the atoms' spin on one Cr, it has 4 S at 2.17 to 2.36 Å, where Ga had 4 S at 2.20 to 2.33 Å. At a charge of −1, with four unpaired electrons and 93% of the atoms' spin on one Cr, it has 4 S at 2.27 to 2.42 Å, where Ga had 4 S at 2.20 to 2.33 Å. At a charge of −2, with five unpaired electrons and 91% of the atoms' spin on one Cr, it has 4 S at 2.36 to 2.44 Å, where Ga had 4 S at 2.20 to 2.33 Å.", "At a charge of −1 the defect can capture a hole from the valence-band top, which frees 1.64 eV. The atoms then move, by 2.5 amu^½ Å in mass-weighted distance, and give 0.36 eV to phonons, so the emission peaks at 1.28 eV. Of that relaxation, 0.13 eV is the correction for the cell's size, mostly for the ions' polarisation beyond it. The motion and its forces are only those within the cell. By the forces that set off that motion, the phonons' mean energy is 39 meV, and so the Huang–Rhys factor is 9.4. That makes the band 0.28 eV wide at half its height in the cold, and 0.35 eV at 300 K. The two states' parabolas cross 1.1 eV up, which is the classical barrier to capture without light. Any error in HSE06's gap passes into these energies. Stiff modes rule the phonons' mean energy, so the Huang–Rhys factor is a lower bound. This isn't the light of a transition within Cr's own d or f shells, which wasn't calculated. In our tests in GaN, this method's emission peaks were 0.15 to 0.9 eV too low.", "Where Cr has a partly filled d or f shell, its levels are less sure, since r²SCAN misplaces such a shell. That near the conduction-band bottom, and at so high a charge, (−1/−2) may not lie in the gap at all, given the error of the correction for the cell's size.", "With the Fermi level at the valence-band top, the formation energy is 2.49 eV at a charge of +3. By these runs that charge is never stable, and in a larger cell the defect may not keep it.", "At a charge of −3, where it isn't stable, the last carriers may be the band's own, which only so small a cell holds near the defect. The level (−1/−2) lies inside r²SCAN's own conduction band, and would leave the gap if it moved with that edge to HSE06's. Only the nearest neighbours are listed, so longer bonds may be left out. HSE06 often makes so wide a gap too narrow, by a few tenths of an eV or, in the widest, by over 2 eV, so levels may lie further from one edge or both than is given, and one just inside the true gap may be missed. The edges' error also passes into the formation energies of charged states, and of those with a shallow or localised carrier."]}, "run_times": {"this_property": ["Our DFT code, r²SCAN single point (10 atoms, 48 k-points): 10 s on 4 vCPUs (AMD EPYC).", "Our DFT code, HSE06 single point with band energies (10 atoms, 48 k-points, bands at 3 k-points): 65 s on 16 vCPUs (AMD EPYC).", "Our DFT code, r²SCAN single point with band energies (10 atoms, 100 k-points, bands at 4 k-points): 10 s on 4 vCPUs (AMD EPYC).", "Our DFT code, r²SCAN DFPT Γ-point phonons, permittivity and Born charges with their ground state (10 atoms, 72 k-points, further k-points of its own for the field's response): 42 s on 16 vCPUs (AMD EPYC).", "pydefect, finite-size charge corrections, 41 runs: 2 to 4 s each on 4 vCPUs, summing to 92 s.", "Its runs, timed or not, include those on the perfect crystal, and any on an element, but not those behind its hull of competing phases."]}}